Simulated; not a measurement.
{"formula": "Ba2IrO5", "space_group": "Pnma", "property": "relaxed structure and formation energy", "method": {"name": "r²SCAN", "program": "dft", "known_error": "On oxides and halides in our tests, it missed measured formation enthalpies by 0.07 eV per atom and volumes by 1% on average. Its competing phases and elements may have used any of our builds. Put on one zero, their energies agreed within 0.13 meV per atom in nine of ten, but about one magnetic run in fifty ended in another state."}, "notes": ["A learned potential took the relaxation's first steps, and DFT finished it. No distortion of lower symmetry was looked for, except any that an order of spins or orbitals brings, so the crystal may be unstable against one.", "The values with spin–orbit coupling rest on a further run, with no atom moved and the spins started along c. All the others leave it out.", "The hull is built from a list of measured and predicted phases of these elements, in the same method. Most of those were relaxed by a learned potential and then loosely by DFT, which in a few left the potential's cell as it was.", "In our tests the cohesive energies of 22 transition metals missed by 0.4 eV per atom on average, and a compound carries its elements' errors in proportion.", "A label such as Ba1 counts that element's sites, in the structure's order.", "The formation energy is relative to bcc Ba, fcc Ir and O₂ molecules.", "Our list of phases has no other structure of this formula, so none was compared.", "With spin–orbit coupling a gap in r²SCAN is usually too narrow, so it needn't be nearer the real one than the gap without.", "The magnetic orders were compared without spin–orbit coupling, which is strong on Ir, and can change which is lowest.", "r²SCAN can choose the wrong magnetic order, or give one to a crystal that really has none."], "caution": "Some of these results are doubtful; see the notes after them.", "structure": {"cell": {"a": 7.348, "b": 5.684, "c": 11.553}, "sites": [["Ba", "4c", 0.0165, 0.25, 0.2128], ["Ba", "4c", 0.3358, 0.25, 0.9202], ["Ir", "4c", 0.3307, 0.25, 0.5637], ["O", "4a", 0, 0, 0], ["O", "4c", 0.2077, 0.25, 0.4127], ["O", "4c", 0.4752, 0.25, 0.6985], ["O", "8d", 0.1803, 0.0092, 0.6182]], "relaxed_in": "r²SCAN", "before_relaxation": {"source": "a calculated one from the Alexandria database", "space_group": "Pnma", "cell": {"a": 7.481, "b": 5.76, "c": 11.721}, "sites": [["Ba", "4c", 0.0216, 0.25, 0.2108], ["Ba", "4c", 0.3355, 0.25, 0.9202], ["Ir", "4c", 0.3291, 0.25, 0.5622], ["O", "4a", 0, 0, 0], ["O", "4c", 0.2128, 0.25, 0.4099], ["O", "4c", 0.4695, 0.25, 0.6982], ["O", "8d", 0.1773, 0.0081, 0.6155]]}}, "values": {"formation_energy_eV_per_atom": -2.066, "energy_above_hull_meV_per_atom": 0, "cohesive_energy_eV_per_atom": 5.24, "band_gap_eV": 0.84, "gap_is_direct": false, "least_direct_gap_eV": 0.9, "density_g_per_cm3": 7.53, "volume_Å3_per_atom": 15.08, "magnetic_order": "antiferromagnetic", "kind_of_order_is_decided_in_this_method": true, "net_moment_μB_per_formula_unit": 0.0, "formation_energy_with_spin_orbit_eV_per_atom": -2.076, "band_gap_with_spin_orbit_eV": 0.63, "dimensions_of_bonding": 3, "is_polar": false, "nearest_neighbours_Å": {"Ir–O": 1.87, "Ba–O": 2.69}, "neighbours": {"Ba1": "10 O at 2.69 to 2.89 Å", "Ba2": "10 O at 2.72 to 2.99 Å [1 more O at 3.35 Å]", "Ir": "6 O at 1.87 to 2.03 Å [IrO₆ octahedron, angles 87 to 94°]", "O1": "2 Ir at 2.03 Å (180° apart) and 4 Ba (2 at 2.84 and 2 at 2.99 Å)", "O2, O3 and O4": "1 Ir at 1.87 to 1.96 Å and 4 Ba at 2.69 to 2.98 Å"}, "shortest_distances_of_other_pairs_Å": {"Ba–Ir": 3.47, "Ba–Ba": 3.77}, "lowest_mixture_of_other_formulas": [{"formula": "Ba11Ir4O24", "space_group": "I4_1/a", "share_of_atoms": 0.504, "formation_energy_eV_per_atom": -2.172, "structure_is_by_analogy": true}, {"formula": "Ba3Ir2O9", "space_group": "R-3c", "share_of_atoms": 0.422, "formation_energy_eV_per_atom": -1.912, "structure_is_from": "Alexandria"}, {"formula": "Ba4Ir3O10", "space_group": "Cmce", "share_of_atoms": 0.073, "formation_energy_eV_per_atom": -1.971, "structure_is_from": "the Materials Project"}], "energy_above_that_mixture_meV_per_atom": -19}, "notes_on_the_results": {"notes": ["Through its 10 O, Ba1 shares faces with 7 Ba and 3 Ir, an edge with 1 Ba, and corners with 6 Ba and 3 Ir. Through its 10 O, Ba2 shares faces with 5 Ba and 3 Ir, edges with 3 Ba and 1 Ir, and corners with 8 Ba and 1 Ir. Through its 6 O, Ir shares faces with 6 Ba, an edge with 1 Ba, and corners with 4 Ba and 2 Ir (Ir–O–Ir 180°).", "The relaxed crystal is itself among the listed phases, one from Alexandria.", "The band gap is indirect, from the zone-boundary point k = (0.5, 0, 0) to the zone-boundary point k = (0, 0.5, 0.5). The least direct gap lies at the zone-boundary point k = (0, 0, 0.5). Here k is in the reciprocal axes of the conventional cell.", "Its band edges weren't searched for again with spin–orbit coupling, so its gap with that may be too wide.", "Without a U, the gap in r²SCAN of a compound with moments on an open d shell can be several times too narrow."]}, "run_times": {"relaxation_and_ground_state": ["The learned potential PET-MAD, first guess at the structure, which DFT may not use (32 atoms): 20 s on 4 vCPUs (Intel Xeon).", "r²SCAN single point, 5 runs (32 atoms): from 19 s (48 k-points, light settings) to 99 s (80 k-points, spin-polarised) on 4 vCPUs, summing to 5.4 min.", "r²SCAN single point, 12 runs (spin-polarised, light settings): from 13 s (32 atoms, 48 k-points) to 26 s (64 atoms, 36 k-points) on 16 vCPUs (AMD EPYC), summing to 4.1 min.", "r²SCAN relaxation (32 atoms, 48 k-points, spin-polarised, 6 steps): 1.9 min on 4 vCPUs (Intel Xeon 6975P-C).", "r²SCAN relaxation (32 atoms, 48 k-points, spin-polarised, 5 steps): 5 s on one H100 GPU.", "r²SCAN single point with band energies (32 atoms, 80 k-points, bands at 70 k-points, spin-polarised): 6 s on one H100 GPU.", "r²SCAN single point with band energies, 2 runs (32 atoms, 80 k-points, spin-polarised): 32 s (bands at 13 k-points) and 43 s (bands at 26 k-points) on 16 vCPUs (AMD EPYC).", "r²SCAN single point with band energies (32 atoms, 36 k-points, bands at 13 k-points, spin-polarised): 59 s on 4 vCPUs (Intel Xeon 6975P-C).", "r²SCAN+SOC single point with band energies (32 atoms, 36 k-points, bands at 13 k-points): 2.3 h on 4 vCPUs (AMD EPYC 7R43).", "Together these used 11 vCPU-hours and 11 s of an H100."]}}